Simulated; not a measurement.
{"material": "CuZn(110) on Al-ended AlB₂(0001) (aluminium diboride structure)", "family": "metal films on borides", "design": {"metal": "CuZn(110)", "substrate": "AlB2(0001):Al"}, "interface": "CuZn(110) on Al-ended AlB₂(0001) (aluminium diboride structure)", "metal_structure": "caesium chloride", "model": "A clean film on a clean face, at 0 K. It is strained to a common cell with at least six of its atoms to a layer, and never to a smaller one or a multiple of that, even where the two lattices match, so it usually meets the face at many different sites. The work of adhesion is the work to part them, or twice the metal's surface energy if that is less. The contact angle follows from it by the Young–Dupré equation.", "method": "r²SCAN+rVV10 with PAW at 450 eV, in the DFT code. The learned potential PET-MAD searched for the face's reconstruction and the film's placing, and DFT relaxed the lowest that it found, with the ceramic's lower half held and the film's outer layers rigid. There is no dipole correction. Each material's crystal and surface energy, and an insulator's band edges, were calculated once beforehand, and aren't among this design's timed runs.", "check_against_measurements": {"summary": "The work of adhesion was compared with published wetting, mostly read at second hand (Samsonov 1973, Passerone 2006 and 2007, and others). Nearly all is of liquid drops, whose works were divided by 0.78, the median ratio of the liquids' measured tensions to the calculated surface energies. On 18 pairs, changes were 1.21 J/m² off, against 1.36 for predicting none. All 18 were calculated to wet fully, though 13 were measured at over 90°, perhaps on oxidised faces. Each value is then twice the metal's surface energy, whatever the substrate. With one disputed pair, Cu on TiB₂, the method is no better than predicting no change. The height is unchecked. Those pairs are all on TiB₂, ZrB₂ and HfB₂, so the other borides are unchecked, as are films of Sb, Bi and compounds.", "properties": {"work of adhesion": {"bar": "missed, with an error in a change of 1.21 J/m² where at most 0.45 was allowed, and 55% of signs right where 80% were needed", "least_change_taken_as_resolved": "1.3 J/m²"}}}, "known_limit": "The work to part is the strained film's, while the metal's surface energy is the unstrained one. The contact angle, the cap on the work of adhesion and any interface energy therefore mix the two, and may be biased where the strain changes the film's area by over 5%, as it does in this cell. The size of that bias wasn't calculated.", "warnings": ["This face's ending names its highest atoms, or an ionic crystal's highest cation, which needn't make up its whole outer plane.", "The film is perfectly ordered, and none of its elements is let gather at a face. Its contact angle is only formal."], "work_of_adhesion_J_per_m2": 2.57, "work_to_part_J_per_m2": 2.57, "work_to_part_before_sides_relax_J_per_m2": 2.8, "work_to_part_by_PET_MAD_J_per_m2": 2.52, "given_back_as_sides_relax_J_per_m2": {"film": 0.15, "ceramic": 0.08}, "contact_angle_degrees": 54, "metal_surface_energy_J_per_m2": 1.61, "ceramic_surface_energy_mean_of_both_faces_J_per_m2": 1.58, "first_layer_above_highest_ceramic_atom_angstrom": 1.96, "first_layer_to_nearest_ceramic_atom": {"Cu–B": {"least_angstrom": 3.62, "mean_angstrom": 3.75, "film_atoms": 6, "film_atoms_near_the_least": 6, "near_means_within_angstrom": 0.35}, "Cu–Al": {"least_angstrom": 2.39, "mean_angstrom": 2.43, "film_atoms": 6, "film_atoms_near_the_least": 6, "near_means_within_angstrom": 0.35}, "Zn–B": {"least_angstrom": 3.77, "mean_angstrom": 3.89, "film_atoms": 6, "film_atoms_near_the_least": 6, "near_means_within_angstrom": 0.35}, "Zn–Al": {"least_angstrom": 2.48, "mean_angstrom": 2.53, "film_atoms": 6, "film_atoms_near_the_least": 6, "near_means_within_angstrom": 0.35}}, "in_the_top_angstrom_of_a_cell_of_the_bare_face": "1 Al", "area_angstrom2": 77.6, "film_principal_strains": [0.0513, 0.03], "angle_as_laid_between_film_shortest_in_plane_bond_and_face_shortest_repeat_degrees": 19.1, "k_mesh": [5, 2, 1], "crystals": ["AlB₂ is indexed in P6/mmm, with a = 2.994 Å, c = 3.259 Å, as DFT relaxed it. It started from the Materials Project's entry mp-944, which PET-MAD relaxed first.", "CuZn is indexed in Pm-3m, with a = 2.906 Å, as DFT relaxed it. It started from the Crystallography Open Database's entry 9008814, which PET-MAD relaxed first."], "structure_relaxed_by_PET_MAD": {"cell_angstrom": [[0.0, 5.185, 0.0], [-14.968, 0.0, 0.0], [0.0, 0.0, 27.262]], "elements": ["B", "B", "B", "B", "B", "B", "B", "B", "B", "B", "B", "B", "B", "B", "B", "B", "B", "B", "B", "B", "Al", "Al", "Al", "Al", "Al", "Al", "Al", "Al", "Al", "Al", "B", "B", "B", "B", "B", "B", "B", "B", "B", "B", "B", "B", "B", "B", "B", "B", "B", "B", "B", "B", "Al", "Al", "Al", "Al", "Al", "Al", "Al", "Al", "Al", "Al", "B", "B", "B", "B", "B", "B", "B", "B", "B", "B", "B", "B", "B", "B", "B", "B", "B", "B", "B", "B", "Al", "Al", "Al", "Al", "Al", "Al", "Al", "Al", "Al", "Al", "Zn", "Zn", "Zn", "Zn", "Zn", "Zn", "Cu", "Cu", "Cu", "Cu", "Cu", "Cu", "Zn", "Zn", "Zn", "Zn", "Zn", "Zn", "Cu", "Cu", "Cu", "Cu", "Cu", "Cu", "Zn", "Zn", "Zn", "Zn", "Zn", "Zn", "Cu", "Cu", "Cu", "Cu", "Cu", "Cu", "Zn", "Zn", "Zn", "Zn", "Zn", "Zn", "Cu", "Cu", "Cu", "Cu", "Cu", "Cu"], "positions_angstrom": [[-10.469, 0.861, 5.5], [-11.966, 3.454, 5.5], [-7.476, 0.861, 5.5], [-8.972, 3.454, 5.5], [-4.482, 0.861, 5.5], [-5.979, 3.454, 5.5], [-1.488, 0.861, 5.5], [-2.985, 3.454, 5.5], [-13.463, 0.861, 5.5], [-14.959, 3.454, 5.5], [-11.966, 1.725, 5.5], [-13.463, 4.317, 5.5], [-8.972, 1.725, 5.5], [-10.469, 4.317, 5.5], [-5.979, 1.725, 5.5], [-7.476, 4.317, 5.5], [-2.985, 1.725, 5.5], [-4.482, 4.317, 5.5], [-14.959, 1.725, 5.5], [-1.489, 4.317, 5.5], [-11.965, 5.183, 6.964], [-13.462, 2.59, 6.964], [-8.972, 5.183, 6.964], [-10.469, 2.59, 6.964], [-5.978, 5.183, 6.964], [-7.475, 2.59, 6.964], [-2.985, 5.183, 6.964], [-4.482, 2.59, 6.964], [-14.959, 5.183, 6.964], [-1.488, 2.59, 6.964], [-10.477, 0.864, 8.723], [-11.974, 3.457, 8.723], [-7.484, 0.864, 8.723], [-8.98, 3.457, 8.723], [-4.49, 0.864, 8.723], [-5.987, 3.457, 8.723], [-1.497, 0.864, 8.723], [-2.994, 3.457, 8.723], [-13.471, 0.864, 8.723], [0.0, 3.457, 8.723], [-11.974, 1.728, 8.723], [-13.471, 4.321, 8.723], [-8.981, 1.728, 8.723], [-10.477, 4.321, 8.723], [-5.987, 1.728, 8.723], [-7.484, 4.321, 8.723], [-2.994, 1.728, 8.723], [-4.49, 4.321, 8.723], [0.0, 1.728, 8.723], [-1.497, 4.321, 8.723], [-11.984, -0.002, 10.323], [-13.476, 2.59, 10.328], [-8.986, -0.0, 10.322], [-10.485, 2.59, 10.323], [-5.992, 0.0, 10.332], [-7.493, 2.592, 10.327], [-3.002, -0.002, 10.323], [-4.501, 2.592, 10.323], [-0.01, -0.004, 10.329], [-1.501, 2.589, 10.322], [-10.484, 0.858, 11.976], [-11.968, 3.442, 11.972], [-7.49, 0.864, 12.001], [-8.992, 3.45, 11.914], [-4.487, 0.858, 11.935], [-5.991, 3.46, 12.013], [-1.506, 0.845, 11.964], [-2.997, 3.451, 11.964], [-13.474, 0.855, 11.973], [-14.973, 3.445, 11.982], [-11.975, 1.721, 11.921], [-13.473, 4.309, 11.991], [-8.996, 1.729, 11.965], [-10.483, 4.313, 11.97], [-5.988, 1.726, 11.98], [-7.489, 4.317, 11.968], [-2.997, 1.718, 11.965], [-4.489, 4.324, 11.973], [-14.971, 1.712, 11.998], [-1.506, 4.311, 11.936], [-12.022, 0.054, 13.537], [-13.355, 2.598, 13.565], [-8.968, -0.08, 13.519], [-10.492, 2.557, 13.683], [-5.87, 0.067, 13.61], [-7.616, 2.615, 13.556], [-3.002, -0.032, 13.672], [-4.493, 2.583, 13.515], [-15.104, -0.058, 13.606], [-1.499, 2.563, 13.512], [-16.665, 6.34, 15.694], [-14.382, 7.68, 15.818], [-19.28, 9.102, 15.708], [-24.273, 6.144, 15.749], [-21.61, 7.6, 15.833], [-26.584, 9.302, 15.756], [-16.607, 9.014, 15.536], [-14.104, 5.06, 15.77], [-19.319, 6.442, 15.53], [-23.983, 8.74, 15.492], [-21.8, 5.029, 15.772], [-26.949, 6.732, 15.511], [-17.931, 7.663, 17.61], [-15.438, 9.289, 17.726], [-20.414, 5.903, 17.714], [-25.414, 7.633, 17.589], [-22.933, 9.255, 17.738], [-27.849, 5.914, 17.731], [-15.405, 6.648, 17.798], [-27.89, 8.497, 17.701], [-17.91, 5.061, 17.56], [-22.914, 6.642, 17.75], [-20.415, 8.506, 17.794], [-25.354, 5.02, 17.73], [-16.764, 6.007, 19.707], [-14.27, 7.736, 19.707], [-19.259, 9.464, 19.707], [-24.248, 6.007, 19.707], [-21.754, 7.736, 19.707], [-26.743, 9.464, 19.707], [-16.764, 8.6, 19.707], [-14.27, 5.143, 19.707], [-19.259, 6.872, 19.707], [-24.248, 8.6, 19.707], [-21.754, 5.143, 19.707], [-26.743, 6.872, 19.707], [-18.012, 7.736, 21.762], [-15.517, 9.464, 21.762], [-20.506, 6.007, 21.762], [-25.496, 7.736, 21.762], [-23.001, 9.464, 21.762], [-27.99, 6.007, 21.762], [-15.517, 6.872, 21.762], [-27.99, 8.6, 21.762], [-18.012, 5.143, 21.762], [-23.001, 6.872, 21.762], [-20.506, 8.6, 21.762], [-25.495, 5.143, 21.762]]}, "structure_relaxed_by_DFT": {"cell_angstrom": [[0.0, 5.185, 0.0], [-14.968, 0.0, 0.0], [0.0, 0.0, 27.262]], "elements": ["B", "B", "B", "B", "B", "B", "B", "B", "B", "B", "B", "B", "B", "B", "B", "B", "B", "B", "B", "B", "Al", "Al", "Al", "Al", "Al", "Al", "Al", "Al", "Al", "Al", "B", "B", "B", "B", "B", "B", "B", "B", "B", "B", "B", "B", "B", "B", "B", "B", "B", "B", "B", "B", "Al", "Al", "Al", "Al", "Al", "Al", "Al", "Al", "Al", "Al", "B", "B", "B", "B", "B", "B", "B", "B", "B", "B", "B", "B", "B", "B", "B", "B", "B", "B", "B", "B", "Al", "Al", "Al", "Al", "Al", "Al", "Al", "Al", "Al", "Al", "Zn", "Zn", "Zn", "Zn", "Zn", "Zn", "Cu", "Cu", "Cu", "Cu", "Cu", "Cu", "Zn", "Zn", "Zn", "Zn", "Zn", "Zn", "Cu", "Cu", "Cu", "Cu", "Cu", "Cu", "Zn", "Zn", "Zn", "Zn", "Zn", "Zn", "Cu", "Cu", "Cu", "Cu", "Cu", "Cu", "Zn", "Zn", "Zn", "Zn", "Zn", "Zn", "Cu", "Cu", "Cu", "Cu", "Cu", "Cu"], "positions_angstrom": [[-10.469, 0.861, 5.5], [-11.966, 3.454, 5.5], [-7.476, 0.861, 5.5], [-8.972, 3.454, 5.5], [-4.482, 0.861, 5.5], [-5.979, 3.454, 5.5], [-1.488, 0.861, 5.5], [-2.985, 3.454, 5.5], [-13.463, 0.861, 5.5], [-14.959, 3.454, 5.5], [-11.966, 1.725, 5.5], [-13.463, 4.317, 5.5], [-8.972, 1.725, 5.5], [-10.469, 4.317, 5.5], [-5.979, 1.725, 5.5], [-7.476, 4.317, 5.5], [-2.985, 1.725, 5.5], [-4.482, 4.317, 5.5], [-14.959, 1.725, 5.5], [-1.489, 4.317, 5.5], [-11.965, 5.183, 6.964], [-13.462, 2.59, 6.964], [-8.972, 5.183, 6.964], [-10.469, 2.59, 6.964], [-5.978, 5.183, 6.964], [-7.475, 2.59, 6.964], [-2.985, 5.183, 6.964], [-4.482, 2.59, 6.964], [-14.959, 5.183, 6.964], [-1.488, 2.59, 6.964], [-10.477, 0.864, 8.723], [-11.974, 3.457, 8.723], [-7.484, 0.864, 8.723], [-8.98, 3.457, 8.723], [-4.49, 0.864, 8.723], [-5.987, 3.457, 8.723], [-1.497, 0.864, 8.723], [-2.994, 3.457, 8.723], [-13.471, 0.864, 8.723], [0.0, 3.457, 8.723], [-11.974, 1.728, 8.723], [-13.471, 4.321, 8.723], [-8.981, 1.728, 8.723], [-10.477, 4.321, 8.723], [-5.987, 1.728, 8.723], [-7.484, 4.321, 8.723], [-2.994, 1.728, 8.723], [-4.49, 4.321, 8.723], [0.0, 1.728, 8.723], [-1.497, 4.321, 8.723], [-11.975, 0.002, 10.314], [-13.467, 2.595, 10.313], [-8.981, 0.003, 10.311], [-10.478, 2.595, 10.31], [-5.983, -0.0, 10.317], [-7.487, 2.593, 10.31], [-2.994, 0.002, 10.305], [-4.493, 2.594, 10.309], [-0.003, 0.003, 10.316], [-1.494, 2.595, 10.308], [-10.474, 0.864, 11.993], [-11.967, 3.456, 11.98], [-7.482, 0.867, 11.985], [-8.983, 3.455, 11.951], [-4.484, 0.861, 11.966], [-5.981, 3.46, 11.997], [-1.496, 0.861, 11.969], [-2.991, 3.457, 11.969], [-13.466, 0.87, 11.981], [-14.97, 3.461, 11.984], [-11.967, 1.734, 11.956], [-13.468, 4.321, 11.986], [-8.981, 1.732, 11.976], [-10.474, 4.328, 11.989], [-5.979, 1.727, 11.985], [-7.481, 4.318, 11.975], [-2.991, 1.734, 11.97], [-4.485, 4.328, 11.976], [-14.965, 1.727, 11.994], [-1.498, 4.327, 11.965], [-12.04, 0.057, 13.602], [-13.35, 2.639, 13.629], [-8.917, -0.074, 13.587], [-10.482, 2.559, 13.774], [-5.842, 0.074, 13.683], [-7.585, 2.597, 13.608], [-2.999, -0.033, 13.755], [-4.494, 2.614, 13.573], [-15.107, -0.039, 13.675], [-1.477, 2.55, 13.568], [-16.647, 6.277, 15.731], [-14.416, 7.64, 15.856], [-19.324, 9.183, 15.754], [-24.355, 6.181, 15.782], [-21.57, 7.666, 15.881], [-26.548, 9.272, 15.789], [-16.662, 8.959, 15.618], [-14.034, 4.998, 15.808], [-19.267, 6.517, 15.622], [-23.973, 8.744, 15.568], [-21.916, 5.121, 15.797], [-26.965, 6.726, 15.586], [-17.93, 7.682, 17.634], [-15.444, 9.3, 17.761], [-20.438, 5.907, 17.745], [-25.437, 7.654, 17.656], [-22.93, 9.277, 17.79], [-27.87, 5.93, 17.785], [-15.429, 6.659, 17.839], [-27.918, 8.518, 17.723], [-17.921, 5.084, 17.618], [-22.934, 6.674, 17.755], [-20.407, 8.509, 17.844], [-25.367, 5.041, 17.76], [-16.757, 5.997, 19.735], [-14.262, 7.725, 19.735], [-19.251, 9.453, 19.735], [-24.241, 5.997, 19.735], [-21.746, 7.725, 19.735], [-26.735, 9.453, 19.735], [-16.757, 8.589, 19.735], [-14.262, 5.132, 19.735], [-19.251, 6.861, 19.735], [-24.24, 8.589, 19.735], [-21.746, 5.132, 19.735], [-26.735, 6.861, 19.735], [-18.004, 7.725, 21.79], [-15.51, 9.453, 21.79], [-20.499, 5.997, 21.79], [-25.488, 7.725, 21.79], [-22.993, 9.453, 21.79], [-27.982, 5.997, 21.79], [-15.509, 6.861, 21.79], [-27.982, 8.589, 21.79], [-18.004, 5.132, 21.79], [-22.993, 6.861, 21.79], [-20.499, 8.589, 21.79], [-25.488, 5.132, 21.79]]}, "run_times": ["search of a film's placings with PET-MAD (138 atoms): 82 s on 16 vCPUs (AMD EPYC).", "r²SCAN+rVV10 relaxation of a slab, 5 runs (48 to 138 atoms): 42 to 173 s each on 16 vCPUs (AMD EPYC, Intel Xeon)."]}